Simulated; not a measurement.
{"molecule": "IrBr4", "what": "How iridium tetrabromide ionises, takes up an electron and breaks into ions, in the gas", "formula": "Br4Ir", "about": "Each species is calculated as one molecule in vacuum, in its lowest form found. Molecules are chosen to fill series, and some have never been made.", "series": ["The ions of MBr4, in the gas", "The ions of IrX4, in the gas", "The ions of IrCl₄₋ₙBrₙ, in the gas", "The ions of IrBrₙ, in the gas", "Ions by the loss of Br from MBr4, in the gas", "Ions by the loss of X from IrX4, in the gas", "Ions by the loss of Br from IrCl₄₋ₙBrₙ, in the gas", "Ions by the loss of Br from IrBrₙ, in the gas"], "method": {"program": "PySCF 2.15.1, with density fitting. Our own code converges most of its orbitals, by direct minimisation, moves the atoms, and does some of its sums in a faster order.", "structures": "Relaxed in ωB97X-D3(BJ) and def2-TZVP (def2-SVP on C and H past 12 atoms), with core potentials beyond Kr, and with diffuse s and p functions for an anion. Differences of its forces gave the harmonic vibrations. Hirshfeld's charges and spins rest on spherical, spin-restricted Hartree–Fock atoms in their ground configurations, with fractional fillings.", "search": "A neutral's shapes, conformers and spins were searched with the learned potential OrbMol-v2, and then with DFT. Each ion was relaxed in its likely spins, first in def2-SVP, from the neutral's structure, from forms that the potential proposed and, with up to 8 atoms, from stretched and bent ones. It's the lowest form that any start reached, even if its bonds changed. Other isomers weren't searched for, and may lie lower.", "energies": "Differences of single points on those structures, with all electrons and scalar relativity (X2C), in x2c-TZVPPall with diffuse s, p and d functions (on H, x2c-TZVPall with a diffuse s). Each electronic state is the lowest found in ωB97X-D3(BJ), and the other methods start from it. Open shells are unrestricted, and so is a singlet where that was found to lower it. The main method is ωB97M-V, whose VV10 term is added after convergence, and B2GP-PLYP is a double hybrid. Each species has the spin that is lowest in ωB97M-V, unless all three other functionals put another lower. PBE0, and r²SCAN more so, tend to spread a hole or an extra electron too widely, which makes such ions too stable. An anion counts only if it holds its electron, in ωB97M-V and at its own structure, since the energy of one that doesn't depends on the basis.", "CCSD(T)": "On BHandHLYP's determinant of the same state, in x2c-QZVPPall with diffuse s to f functions (on H, x2c-TZVPPall with diffuse s and p). The empty orbitals are cut to the natural ones with fillings over about 10⁻⁴, and MP2 adds the rest. The valence is correlated, with the outer core of groups 1 to 12 and the filled d shell of groups 13 and 14. It isn't extrapolated to a complete basis.", "shared_terms": "Every method's value includes the same spin–orbit shift, from two-component X2C with Boettger's screening, in a split-valence basis, with 30% exact and 70% non-collinear Slater exchange, whose spin part is scaled where a transition metal's spin would otherwise change. In tests that scaling itself lowered a state by up to 0.14 eV (2% of an ionisation energy), and which states had it isn't recorded. The shift can also miss much of a degenerate level's lowering, which matters most in small radicals of heavy metals. Adiabatic values and thresholds are for 0 K, with the same unscaled zero-point energies. Vertical ones have none. An affinity is positive where the anion lies below the neutral.", "neutrals_whose_search_was_refined_in_PBE0-D3(BJ)_in_dft": ["IrBr4", "IrBr3"]}, "checks_against_measurements": ["On 24 measured vertical ionisation energies of transition metals' compounds (d⁰ and d¹⁰ halides and oxides, metallocenes and two carbonyls), ωB97M-V is off by a mean of 0.22 eV (2.3%), which passes the limit of 5% that was set beforehand, as do its trends. It had no case like this one, so this counts as unchecked.", "On 23 measured adiabatic ionisation energies of transition metals' compounds (small oxides, carbonyls, Cp compounds and three monofluorides), ωB97M-V is off by a mean of 0.22 eV (2.9%), which passes the limit of 5% that was set beforehand, as do its trends. It had no case like this one, so this counts as unchecked.", "On 36 measured adiabatic electron affinities of transition metals' compounds (mostly oxides and carbonyls, with only two halides), ωB97M-V is off by a mean of 0.20 eV (9.8%), which passes the limit of 12% that was set beforehand, as do its trends. It had no case like this one, so this counts as unchecked.", "On 14 measured vertical detachment energies (two thirds of them of metal halides' closed-shell anions), ωB97M-V is off by a mean of 0.13 eV (2.7%), but that is too few to judge. It gave no value for 1 more. Its mean signed error is -2.0%, and its largest is 0.22 eV. Its differences between related molecules are 17% off, and 5 of the 5 that are clearly not zero have the right sign. The other methods' mean errors are PBE0-D3(BJ) 11.1% on 14, r²SCAN-D4 15.0% on 14, B2GP-PLYP-D3(BJ) 5.4% on 14, CCSD(T) 1.2% on 14.", "On 16 measured thresholds of dissociative ionisation (of halomethanes, three hydrides and three carbonyls), ωB97M-V is off by a mean of 0.25 eV (2.1%), which passes the limit of 3% that was set beforehand, as do its trends. It had no case like this one, so this counts as unchecked.", "Vertical affinities and the other thresholds have no check of their own."], "check_of_the_search": "120 of these molecules, of up to 25 atoms, were drawn at random and calculated again from other starts, with twice the search. Of 63 main-group ones, 59 kept their ionisation energies and adiabatic affinity within 0.05 eV (about 0.5% of an ionisation energy), and in 1 a value changed by over 0.2 eV or only one search found the ion. Of 57 with a transition metal, 54 kept their ionisation energies and adiabatic affinity within 0.05 eV (about 0.5% of an ionisation energy), and in none a value changed by over 0.2 eV or only one search found the ion.", "check_in_a_second_code": "Psi4 1.11 repeated ωB97M-V's single points for 56 small molecules drawn at random, from its own first guess and with no search for the electronic state. Of 99 adiabatic ionisation energies and affinities, 88 agree within 0.02 eV (about 0.2% of an ionisation energy, or 1% of an affinity), and 9 differ by over 0.1 eV. In 8 of those Psi4's total energies are the higher, as they would be if it stopped in a higher state. The median difference is 0.3 meV. ", "doubts": ["Some of these results are doubtful; see the notes after them."], "ionisation": {"vertical_ionisation_energy": {"eV": {"ωB97M-V": 9.19, "PBE0-D3(BJ)": 8.91, "r²SCAN-D4": 8.65, "B2GP-PLYP-D3(BJ)": 8.7, "CCSD(T)": 8.9}, "agreement": "They agree on its sign, and span 0.54 eV (6% of ωB97M-V's).", "of_which_eV": {"spin–orbit": -0.1}}, "adiabatic_ionisation_energy": {"eV": {"ωB97M-V": 8.9, "PBE0-D3(BJ)": 8.65, "r²SCAN-D4": 8.45, "B2GP-PLYP-D3(BJ)": 8.47, "CCSD(T)": 8.7}, "agreement": "They agree on its sign, and span 0.45 eV (5% of ωB97M-V's).", "of_which_eV": {"zero-point": 0.01, "spin–orbit": 0.02}}, "the_ion's_relaxation_from_the_neutral's_structure_in_ωB97M-V_eV": -0.41, "the_orbital_that_is_emptied_in_ωB97M-V": {"percent_on": {"Br 4p": 51, "Ir 5d": 46}, "rms_radius_Å": 2.0, "note": "One of the two states is a broken-symmetry singlet, which can make this orbital too local.", "without_that_electron_it_is_a": "singlet"}}, "attachment": {"vertical_electron_affinity": {"eV": {"ωB97M-V": 3.5, "PBE0-D3(BJ)": 3.25, "r²SCAN-D4": 3.05, "B2GP-PLYP-D3(BJ)": 3.12, "CCSD(T)": 3.37}, "agreement": "They agree on its sign, and span 0.45 eV (13% of ωB97M-V's).", "of_which_eV": {"spin–orbit": -0.06}}, "adiabatic_electron_affinity": {"eV": {"ωB97M-V": 4.58, "PBE0-D3(BJ)": 4.25, "r²SCAN-D4": 4.09, "B2GP-PLYP-D3(BJ)": 4.12, "CCSD(T)": 4.44}, "agreement": "They agree on its sign, and span 0.49 eV (11% of ωB97M-V's).", "of_which_eV": {"zero-point": 0.0, "spin–orbit": 0.05}}, "anion's_vertical_detachment_energy": {"eV": {"ωB97M-V": 4.82, "PBE0-D3(BJ)": 4.36, "r²SCAN-D4": 4.07, "B2GP-PLYP-D3(BJ)": 4.37, "CCSD(T)": 4.57}, "agreement": "They agree on its sign, and span 0.75 eV (16% of ωB97M-V's).", "of_which_eV": {"spin–orbit": 0.07}}, "the_ion's_relaxation_from_the_neutral's_structure_in_ωB97M-V_eV": -0.98, "the_extra_electron's_orbital_in_the_relaxed_anion_in_ωB97M-V": {"percent_on": {"Ir 5d": 63, "Br 4p": 36}, "rms_radius_Å": 1.9, "without_that_electron_it_is_a": "quartet"}}, "breaking": {"a_threshold_is": "The least energy that an electron has to bring, for two parts at rest in their lowest forms. An ion can appear later than that, since no barrier or rate of breaking is calculated, and attachment happens only at the molecule's resonances, which aren't calculated either. A negative threshold means that the step gives out energy. To break a bond into neutrals or an ion pair, an electron usually has to excite the molecule first, which can take several eV more than the energy given. Only the breaks that are listed were calculated, and another, such as one within a ligand or the loss of H2 or HX, may need less.", "breaks": [{"parts": [{"species": "IrBr3", "name": "iridium tribromide", "spins": {"IrBr3": "triplet", "IrBr3⁺": "quartet", "IrBr3⁻": "doublet"}, "in_ωB97M-V_eV": {"adiabatic ionisation energy": 9.28, "adiabatic electron affinity": 3.56}}, {"species": "Br", "name": "bromine atom", "spins": {"Br": "doublet", "Br⁺": "triplet", "Br⁻": "singlet"}, "in_ωB97M-V_eV": {"adiabatic ionisation energy": 11.71, "adiabatic electron affinity": 3.23}}], "thresholds": [{"bond dissociation energy at 0 K": "IrBr4 → IrBr3 + Br", "eV": {"ωB97M-V": 1.67, "PBE0-D3(BJ)": 1.93, "r²SCAN-D4": 2.09, "B2GP-PLYP-D3(BJ)": 2.03, "CCSD(T)": 1.75}, "agreement": "They agree on its sign, and span 0.42 eV (25% of ωB97M-V's).", "of_which_eV": {"zero-point": -0.02, "spin–orbit": -0.22}}, {"dissociative ionisation": "e⁻ + IrBr4 → IrBr3⁺ + Br + 2 e⁻", "eV": {"ωB97M-V": 10.95, "PBE0-D3(BJ)": 10.93, "r²SCAN-D4": 10.89, "B2GP-PLYP-D3(BJ)": 10.93, "CCSD(T)": 10.89}, "agreement": "They agree on its sign, and span 0.06 eV (1% of ωB97M-V's).", "of_which_eV": {"zero-point": -0.01, "spin–orbit": -0.11}, "dissociation_energy_of_IrBr4⁺_into_these_in_ωB97M-V_eV": 2.05}, {"dissociative ionisation": "e⁻ + IrBr4 → IrBr3 + Br⁺ + 2 e⁻", "eV": {"ωB97M-V": 13.38, "PBE0-D3(BJ)": 13.68, "r²SCAN-D4": 13.9, "B2GP-PLYP-D3(BJ)": 13.7, "CCSD(T)": 13.43}, "agreement": "They agree on its sign, and span 0.52 eV (4% of ωB97M-V's).", "of_which_eV": {"zero-point": -0.02, "spin–orbit": -0.28}, "dissociation_energy_of_IrBr4⁺_into_these_in_ωB97M-V_eV": 4.48}, {"dissociative attachment": "e⁻ + IrBr4 → IrBr3⁻ + Br", "eV": {"ωB97M-V": -1.89, "PBE0-D3(BJ)": -1.33, "r²SCAN-D4": -0.99, "B2GP-PLYP-D3(BJ)": -1.27, "CCSD(T)": -1.68}, "agreement": "They agree on its sign, and span 0.90 eV (48% of ωB97M-V's).", "of_which_eV": {"zero-point": -0.02, "spin–orbit": -0.21}, "dissociation_energy_of_IrBr4⁻_into_these_in_ωB97M-V_eV": 2.68}, {"dissociative attachment": "e⁻ + IrBr4 → IrBr3 + Br⁻", "eV": {"ωB97M-V": -1.56, "PBE0-D3(BJ)": -1.33, "r²SCAN-D4": -1.24, "B2GP-PLYP-D3(BJ)": -1.2, "CCSD(T)": -1.51}, "agreement": "They agree on its sign, and span 0.36 eV (23% of ωB97M-V's).", "of_which_eV": {"zero-point": -0.02, "spin–orbit": -0.07}, "dissociation_energy_of_IrBr4⁻_into_these_in_ωB97M-V_eV": 3.02}, {"ion pair": "e⁻ + IrBr4 → IrBr3⁺ + Br⁻ + e⁻", "eV": {"ωB97M-V": 7.72, "PBE0-D3(BJ)": 7.67, "r²SCAN-D4": 7.57, "B2GP-PLYP-D3(BJ)": 7.7, "CCSD(T)": 7.63}, "agreement": "They agree on its sign, and span 0.15 eV (2% of ωB97M-V's).", "of_which_eV": {"zero-point": -0.01, "spin–orbit": 0.05}}]}], "notes": ["In ωB97M-V the lowest dissociative ionisation here is e⁻ + IrBr4 → IrBr3⁺ + Br + 2 e⁻, at 10.95 eV. It's the lowest in the other methods too.", "In ωB97M-V the lowest dissociative attachment here is e⁻ + IrBr4 → IrBr3⁻ + Br, at -1.89 eV. Another is lower in r²SCAN-D4."]}, "structures": [{"species": "IrBr4", "spin": "doublet", "⟨S²⟩_in_ωB97M-V": 0.76, "spins_relaxed": ["doublet", "quartet"], "electronic_energies_of_other_low_spins_over_this_one_eV": {"quartet": {"ωB97M-V": 0.1, "PBE0-D3(BJ)": 0.0, "r²SCAN-D4": -0.08, "B2GP-PLYP-D3(BJ)": 0.13}}, "in_ωB97X-D3(BJ)": {"parts": [{"part": "Ir", "count": 1, "Hirshfeld_charge_e": 0.24, "Hirshfeld_spin": 0.66}, {"part": "Br", "count": 4, "distances_Å": {"Ir–Br": 2.332}, "Hirshfeld_charge_e": -0.06, "Hirshfeld_spin": 0.09}], "angles_degrees": {"Br–Ir–Br": [93, 118, 119]}, "zero_point_energy_eV": 0.083, "harmonic_wavenumbers_cm⁻¹": "33i 32i 38 88 92 262 278 278 311", "atoms_Å": "Ir 0.000 0.000 0.000; Br 0.596 -2.250 -0.156; Br 0.213 0.322 -2.300; Br 1.229 1.372 1.431; Br -2.019 0.555 1.027"}}, {"species": "IrBr4⁺", "spin": "singlet", "spins_relaxed": ["singlet", "triplet", "quintet"], "electronic_energies_of_other_low_spins_over_this_one_eV": {"triplet": {"ωB97M-V": 0.48, "PBE0-D3(BJ)": 0.43, "r²SCAN-D4": 0.46, "B2GP-PLYP-D3(BJ)": 0.49}}, "starts_relaxed": {"by the learned potential": 44, "by DFT": 17}, "in_ωB97X-D3(BJ)": {"parts": [{"part": "Ir", "count": 1, "Hirshfeld_charge_e": 0.35}, {"part": "Br", "count": 4, "distances_Å": {"Ir–Br": 2.279}, "Hirshfeld_charge_e": 0.16}], "angles_degrees": {"Br–Ir–Br": [109, 110]}, "zero_point_energy_eV": 0.094, "harmonic_wavenumbers_cm⁻¹": "47 48 49 62 62 286 318 319 319", "atoms_Å": "Ir 0.000 0.000 0.000; Br 0.620 -2.189 0.136; Br 0.143 0.693 -2.167; Br 1.384 1.267 1.295; Br -2.148 0.222 0.729"}}, {"species": "IrBr4⁻", "spin": "triplet", "⟨S²⟩_in_ωB97M-V": 2.01, "spins_relaxed": ["singlet", "triplet", "quintet"], "electronic_energies_of_other_low_spins_over_this_one_eV": {"singlet": {"ωB97M-V": 0.28, "PBE0-D3(BJ)": 0.25, "r²SCAN-D4": 0.21, "B2GP-PLYP-D3(BJ)": 0.25, "note": "This is a mixture of spins (⟨S²⟩ is 1.01 in ωB97M-V), so the pure singlet's gap may differ much. It's probably about twice as large."}}, "starts_relaxed": {"by the learned potential": 60, "by DFT": 18}, "in_ωB97X-D3(BJ)": {"parts": [{"part": "Ir", "count": 1, "Hirshfeld_charge_e": 0.12, "Hirshfeld_spin": 1.49}, {"part": "Br", "count": 4, "distances_Å": {"Ir–Br": 2.405}, "Hirshfeld_charge_e": -0.28, "Hirshfeld_spin": 0.13}], "angles_degrees": {"Br–Ir–Br": [90, 91, 169]}, "zero_point_energy_eV": 0.087, "harmonic_wavenumbers_cm⁻¹": "13 77 108 109 110 220 233 267 267", "atoms_Å": "Ir 0.000 0.000 0.000; Br -0.274 -2.339 -0.489; Br 1.134 0.328 -2.095; Br 0.647 2.203 0.717; Br -1.512 -0.188 1.861"}}], "notes_on_the_results": {"doubts": ["The methods disagree on the spin of IrBr4: the quartet is lower in r²SCAN-D4, by up to 0.08 eV. The relaxed IrBr4 is taken as the doublet in every method.", "The methods disagree on the spin of IrBr3⁺: the doublet is lower in B2GP-PLYP-D3(BJ), by up to 0.03 eV. The relaxed IrBr3⁺ is taken as the quartet in every method.", "The quartet of IrBr3⁻ lies too close to its doublet to be sure of its spin.", "In ωB97M-V, IrBr4⁺ at the neutral's structure is a mixture of spins (⟨S²⟩ is 0.22, against 0.00 for a pure singlet), and no energy is corrected for that.", "In ωB97M-V, IrBr4⁻ at the neutral's structure is a mixture of spins (⟨S²⟩ is 0.29, against 0.00 for a pure singlet), and no energy is corrected for that."]}, "run_times": ["ωB97X-D3(BJ) relaxations of a neutral species, with its vibrations, and its single points in four functionals and with spin–orbit coupling, and its ions at that structure, its Hartree–Fock orbitals and its dipole in small fields, in PySCF, 2 runs (4 to 5 atoms): 1,921 to 3,230 s each on 8 vCPUs (AMD EPYC).", "CCSD(T) in a quadruple-zeta basis, in PySCF, 12 runs (4 to 5 atoms): 520 to 6,433 s each on 16 vCPUs (AMD EPYC).", "search over the ions' shapes, conformers and spins, with the learned potential OrbMol-v2, 2 runs (4 to 5 atoms): 39 to 56 s each on 4 vCPUs (AMD EPYC).", "ωB97X-D3(BJ) relaxations of a cation, with its vibrations, and its single points in four functionals and with spin–orbit coupling, in PySCF, 2 runs (4 to 5 atoms): 1,997 to 4,103 s each on 8 vCPUs (AMD EPYC).", "ωB97X-D3(BJ) relaxations of an anion, with its vibrations, and its single points in four functionals and with spin–orbit coupling, in PySCF, 2 runs (4 to 5 atoms): 2,107 to 4,255 s each on 8 vCPUs (AMD EPYC).", "ωB97X-D3(BJ) relaxations of a neutral species, with its vibrations, and its single points in four functionals and with spin–orbit coupling, and its ions at that structure, its Hartree–Fock orbitals and its dipole in small fields, in PySCF (1 atoms): 18 s on 4 vCPUs (AMD EPYC).", "CCSD(T) in a quadruple-zeta basis, in PySCF, 3 runs (1 atoms): 13 to 16 s each on 4 vCPUs (AMD EPYC).", "ωB97X-D3(BJ) relaxations of a cation, with its vibrations, and its single points in four functionals and with spin–orbit coupling, in PySCF (1 atoms): 17 s on 4 vCPUs (AMD EPYC).", "ωB97X-D3(BJ) relaxations of an anion, with its vibrations, and its single points in four functionals and with spin–orbit coupling, in PySCF (1 atoms): 22 s on 4 vCPUs (AMD EPYC).", "a repeat of two charges' ωB97M-V single points, for the orbital between them, in PySCF, 2 runs (5 atoms): 89 to 214 s each on 8 vCPUs (Intel Xeon)."]}